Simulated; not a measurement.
{"material": "Fe(110) on GaN(10−10) (wurtzite structure)", "family": "metal films on covalent crystals", "design": {"metal": "Fe(110)", "substrate": "GaN(10-10)"}, "interface": "Fe(110) on GaN(10−10) (wurtzite structure)", "metal_structure": "bcc", "model": "A clean film on a clean face, at 0 K. It is strained to a common cell with at least six of its atoms to a layer, and never to a smaller one or a multiple of that, even where the two lattices match, so it usually meets the face at many different sites. The work of adhesion is the work to part them, or twice the metal's surface energy if that is less. The contact angle follows from it by the Young–Dupré equation.", "method": "r²SCAN+rVV10 with PAW at 450 eV, in the DFT code. The learned potential PET-MAD searched for the face's reconstruction and the film's placing, and DFT relaxed the lowest that it found, with the ceramic's lower half held and the film's outer layers rigid. There is no dipole correction. Each material's crystal and surface energy, and an insulator's band edges, were calculated once beforehand, and aren't among this design's timed runs.", "check_against_measurements": {"summary": "This method failed its check. The work of adhesion was compared with published wetting, mostly read at second hand. Nearly all is of liquid drops, whose works were divided by 0.78, the median ratio of the liquids' measured tensions to the calculated surface energies. On 27 pairs, changes were 0.65 J/m² off, where 0.45 was allowed and predicting none gives 0.61, and the values were 0.7 J/m² too high on average, perhaps because the measured faces were oxidised. Changes of metal on one crystal were 0.44 off, against 0.70, and changes of crystal 0.92, against 0.36. The angle was not scored, and the height and the barrier are unchecked. Only six of the listed crystals were compared, and no film of Sb, Bi or a compound.", "properties": {}}, "warnings": ["PET-MAD has no spin and distorts iron films, so this placing is little better than random. A defect left in the film can lower the work by about 0.25 J/m².", "The pair was screened for reactions by a potential with no spin, which can miss this metal's."], "work_of_adhesion_J_per_m2": 2.68, "work_to_part_J_per_m2": 2.68, "work_to_part_before_sides_relax_J_per_m2": 3.58, "work_to_part_by_PET_MAD_J_per_m2": 2.65, "given_back_as_sides_relax_J_per_m2": {"film": 0.17, "ceramic": 0.73}, "contact_angle_degrees": 93, "metal_surface_energy_J_per_m2": 2.84, "ceramic_surface_energy_mean_of_both_faces_J_per_m2": 2.07, "first_layer_above_highest_ceramic_atom_angstrom": 1.84, "first_layer_to_nearest_ceramic_atom": {"Fe–Ga": {"least_angstrom": 2.35, "mean_angstrom": 2.65, "film_atoms": 11, "film_atoms_near_the_least": 6, "near_means_within_angstrom": 0.35}, "Fe–N": {"least_angstrom": 1.94, "mean_angstrom": 2.58, "film_atoms": 11, "film_atoms_near_the_least": 5, "near_means_within_angstrom": 0.35}}, "in_the_top_angstrom_of_a_cell_of_the_bare_face": "2 N and 2 Ga", "area_angstrom2": 65.7, "film_principal_strains": [0.035, 0.0017], "angle_as_laid_between_film_shortest_in_plane_bond_and_face_shortest_repeat_degrees": 22.2, "k_mesh": [4, 3, 1], "electron_barrier_with_HSE06_edges_eV": 1.12, "ceramic_HSE06_gap_on_its_mesh_eV": 3.25, "barrier_range_over_the_middle_atoms_eV": 0.54, "barrier_definition": "The bulk's HSE06 conduction edge, lined up on the electrostatic potential at the slab's middle atoms, less the slab's r²SCAN+rVV10 Fermi level. The range is the span of those atoms' line-ups. That span is between single sites of a thin, relaxed slab, and isn't the mean's error. In 173 test designs the innermost atoms alone moved the mean by at most about 0.25 eV.", "bulk_HSE06_and_r2SCAN_edges_seconds_on_16_CPUs": 12, "structure_relaxed_by_PET_MAD": {"cell_angstrom": [[6.352, 0.0, 0.0], [0.0, 10.345, 0.0], [0.0, 0.0, 24.965]], "elements": ["Ga", "Ga", "Ga", "Ga", "N", "N", "N", "N", "Ga", "Ga", "Ga", "Ga", "N", "N", "N", "N", "Ga", "Ga", "Ga", "Ga", "N", "N", "N", "N", "Ga", "Ga", "Ga", "Ga", "N", "N", "N", "N", "Ga", "Ga", "Ga", "Ga", "N", "N", "N", "N", "Ga", "Ga", "Ga", "Ga", "N", "N", "N", "N", "Fe", "Fe", "Fe", "Fe", "Fe", "Fe", "Fe", "Fe", "Fe", "Fe", "Fe", "Fe", "Fe", "Fe", "Fe", "Fe", "Fe", "Fe", "Fe", "Fe", "Fe", "Fe", "Fe", "Fe", "Fe", "Fe", "Fe", "Fe", "Fe", "Fe", "Fe", "Fe", "Fe", "Fe", "Fe", "Fe", "Fe", "Fe", "Fe", "Fe", "Fe", "Fe", "Fe", "Fe"], "positions_angstrom": [[6.352, 0.158, 5.717], [6.352, 5.331, 5.717], [3.175, 0.158, 5.717], [3.175, 5.331, 5.717], [6.351, 1.953, 5.5], [6.351, 7.125, 5.5], [3.175, 1.953, 5.5], [3.175, 7.125, 5.5], [1.586, 2.57, 6.298], [1.586, 7.743, 6.298], [4.763, 2.57, 6.298], [4.763, 7.743, 6.298], [1.587, 4.512, 6.34], [1.587, 9.685, 6.34], [4.763, 4.512, 6.34], [4.763, 9.685, 6.34], [1.588, 0.008, 8.232], [1.588, 5.181, 8.232], [4.764, 0.008, 8.232], [4.764, 5.181, 8.232], [1.588, 1.957, 8.232], [1.588, 7.13, 8.232], [4.764, 1.957, 8.232], [4.764, 7.13, 8.232], [-0.001, 2.578, 9.116], [-0.002, 7.764, 9.084], [3.177, 2.577, 9.118], [3.176, 7.764, 9.084], [-0.009, 4.531, 9.137], [-0.003, 9.714, 9.166], [3.189, 4.53, 9.139], [3.176, 9.713, 9.168], [6.363, 10.356, 11.045], [6.343, 5.16, 11.005], [3.181, 10.344, 11.052], [3.182, 5.154, 11.005], [6.34, 1.953, 10.963], [6.347, 7.105, 10.898], [3.172, 1.944, 10.955], [3.172, 7.106, 10.896], [1.586, 2.562, 11.926], [1.578, 7.71, 11.821], [4.758, 2.516, 11.941], [4.762, 7.628, 11.84], [1.59, 4.524, 11.834], [1.582, 9.711, 12.011], [4.786, 4.595, 12.083], [4.764, 9.725, 12.077], [4.576, 8.631, 13.938], [7.049, 9.164, 13.755], [5.042, 10.923, 13.693], [8.961, 10.452, 13.94], [7.196, 12.338, 14.2], [5.411, 14.234, 13.976], [9.589, 12.921, 13.996], [8.039, 15.069, 13.729], [6.384, 17.156, 13.909], [10.559, 16.196, 13.689], [8.684, 7.207, 14.035], [3.818, 7.151, 15.72], [6.052, 8.154, 15.677], [4.226, 10.132, 15.658], [8.397, 8.957, 15.622], [6.554, 10.641, 15.569], [4.984, 12.565, 15.554], [8.879, 11.861, 15.745], [7.163, 13.982, 15.629], [5.451, 15.781, 15.624], [9.576, 14.779, 15.516], [7.756, 16.424, 15.664], [4.654, 8.416, 17.447], [6.964, 9.357, 17.447], [5.232, 11.238, 17.447], [9.274, 10.297, 17.447], [7.542, 12.178, 17.447], [5.809, 14.059, 17.447], [9.852, 13.119, 17.447], [8.119, 15.0, 17.447], [6.386, 16.881, 17.447], [10.429, 15.94, 17.447], [8.696, 7.476, 17.447], [4.365, 7.006, 19.465], [6.675, 7.946, 19.465], [4.943, 9.827, 19.465], [8.985, 8.886, 19.465], [7.253, 10.768, 19.465], [5.52, 12.648, 19.465], [9.563, 11.708, 19.465], [7.83, 13.589, 19.465], [6.098, 15.47, 19.465], [10.14, 14.529, 19.465], [8.408, 16.41, 19.465]]}, "structure_relaxed_by_DFT": {"cell_angstrom": [[6.352, 0.0, 0.0], [0.0, 10.345, 0.0], [0.0, 0.0, 24.965]], "elements": ["Ga", "Ga", "Ga", "Ga", "N", "N", "N", "N", "Ga", "Ga", "Ga", "Ga", "N", "N", "N", "N", "Ga", "Ga", "Ga", "Ga", "N", "N", "N", "N", "Ga", "Ga", "Ga", "Ga", "N", "N", "N", "N", "Ga", "Ga", "Ga", "Ga", "N", "N", "N", "N", "Ga", "Ga", "Ga", "Ga", "N", "N", "N", "N", "Fe", "Fe", "Fe", "Fe", "Fe", "Fe", "Fe", "Fe", "Fe", "Fe", "Fe", "Fe", "Fe", "Fe", "Fe", "Fe", "Fe", "Fe", "Fe", "Fe", "Fe", "Fe", "Fe", "Fe", "Fe", "Fe", "Fe", "Fe", "Fe", "Fe", "Fe", "Fe", "Fe", "Fe", "Fe", "Fe", "Fe", "Fe", "Fe", "Fe", "Fe", "Fe", "Fe", "Fe"], "positions_angstrom": [[6.352, 0.158, 5.717], [6.352, 5.331, 5.717], [3.175, 0.158, 5.717], [3.175, 5.331, 5.717], [6.351, 1.953, 5.5], [6.351, 7.125, 5.5], [3.175, 1.953, 5.5], [3.175, 7.125, 5.5], [1.586, 2.57, 6.298], [1.586, 7.743, 6.298], [4.763, 2.57, 6.298], [4.763, 7.743, 6.298], [1.587, 4.512, 6.34], [1.587, 9.685, 6.34], [4.763, 4.512, 6.34], [4.763, 9.685, 6.34], [1.588, 0.008, 8.232], [1.588, 5.181, 8.232], [4.764, 0.008, 8.232], [4.764, 5.181, 8.232], [1.588, 1.957, 8.232], [1.588, 7.13, 8.232], [4.764, 1.957, 8.232], [4.764, 7.13, 8.232], [0.002, 2.576, 9.114], [-0.001, 7.759, 9.104], [3.176, 2.581, 9.102], [3.173, 7.754, 9.105], [-0.006, 4.53, 9.122], [-0.006, 9.712, 9.159], [3.183, 4.532, 9.118], [3.179, 9.707, 9.149], [6.346, 10.354, 11.045], [6.333, 5.169, 10.985], [3.175, 10.339, 11.018], [3.182, 5.168, 10.976], [6.358, 1.948, 10.951], [6.332, 7.113, 10.927], [3.18, 1.941, 10.923], [3.155, 7.116, 10.929], [1.609, 2.58, 11.902], [1.559, 7.714, 11.898], [4.754, 2.55, 11.876], [4.744, 7.683, 11.871], [1.587, 4.53, 11.816], [1.578, 9.706, 11.969], [4.767, 4.572, 11.988], [4.745, 9.746, 12.105], [4.55, 8.498, 14.065], [6.896, 9.336, 13.848], [5.02, 11.177, 13.86], [9.045, 10.3, 13.813], [7.298, 12.142, 14.139], [5.597, 14.028, 13.933], [9.628, 13.014, 14.065], [8.0, 15.038, 13.751], [6.364, 17.005, 13.976], [10.451, 15.969, 13.802], [8.706, 7.411, 14.186], [4.238, 6.988, 15.952], [6.543, 7.975, 15.96], [4.793, 9.86, 15.959], [8.864, 8.915, 15.973], [7.081, 10.726, 15.967], [5.345, 12.636, 15.93], [9.376, 11.684, 15.954], [7.66, 13.632, 15.949], [5.95, 15.485, 15.903], [9.991, 14.542, 15.91], [8.255, 16.372, 15.972], [4.468, 8.424, 17.946], [6.778, 9.365, 17.946], [5.046, 11.246, 17.946], [9.088, 10.305, 17.946], [7.356, 12.186, 17.946], [5.623, 14.067, 17.946], [9.666, 13.127, 17.946], [7.933, 15.008, 17.946], [6.201, 16.889, 17.946], [10.243, 15.948, 17.946], [8.511, 7.484, 17.946], [4.18, 7.014, 19.965], [6.49, 7.954, 19.965], [4.757, 9.835, 19.965], [8.8, 8.894, 19.965], [7.067, 10.776, 19.965], [5.335, 12.656, 19.965], [9.377, 11.716, 19.965], [7.645, 13.597, 19.965], [5.912, 15.478, 19.965], [9.955, 14.537, 19.965], [8.222, 16.418, 19.965]]}, "notes_on_the_results": {"warnings": ["The ceramic's top, from which the height is taken, is at its highest N, and 0.27 Å above the bare face's. Of the atoms in its outer 1 Å, 3 of 8 N have risen by 0.13 to 0.27 Å and 4 of 8 Ga have risen by 0.27 to 0.30 Å. The rest have kept their heights within 0.1 Å."]}, "run_times": ["search of a film's placings with PET-MAD (92 atoms): 100 s on 16 vCPUs (AMD EPYC).", "r²SCAN+rVV10 relaxation of a slab, 5 runs (44 to 92 atoms): 35 to 2,336 s each on 16 vCPUs (AMD EPYC, Intel Xeon).", "r²SCAN+rVV10 levels of a slab (92 atoms): 172 s on 16 vCPUs (Intel Xeon)."]}